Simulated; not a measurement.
{"what": "The least recoil energy that knocks SiO off a surface, as in sputtering and in the ion step of plasma atomic layer etching", "surface": "bare β-Si₃N₄(10-10), then modified (2 N replaced by 3 O: 8 in the cell, or 6.0 per nm²)", "kick": "It's given to the group SiO, led by its Si, with ligands that it shared with its neighbours, along the outward normal. All its atoms get the same velocity, whereas a real collision usually hits one. Of a recoil of the Si alone, only 64% would be the motion of the group as a whole, so its threshold could be quite different.", "series": "Other records change the material, its ending, the modifier, its coverage, the kicked atoms or the angle.", "method": "Born–Oppenheimer molecular dynamics in plane-wave PAW DFT, with r²SCAN in VASP, a cutoff of 400 eV and no dipole correction. It has Γ alone, Gaussian smearing of 0.08 eV, whose free energy it follows, and the PAW files H, N, O and Si.", "search": "The kicked atoms are given one common velocity, and the rest start still, at 0 K. Velocity Verlet moves them on VASP's forces, with no thermostat and a time step that keeps each move under about 0.1 Å. As bonds stretch, the electrons are solved again from spin-polarised starts, and a lower state is taken. A trial near the threshold then goes back to about where that state became the lower. The energy that it still gains is added to the outward motion of the kicked atoms and their ligands. A trial ends once the leading atom has turned back, or has come clear, with whatever it carries, by 2.5 Å more than the covalent radii's sum and at least 4 Å, or by 0.8 Å less once it's over the whole slab and pulled by under 0.2 eV/Å. One that does neither in 1.6 ps or 700 steps, or that nears the slab's next image, counts as not leaving. One that is clear counts as leaving if it has energy to spare. That is its kinetic energy along the normal, less the binding that remains and the numerical drift of the total energy, of which a hot molecule, or one with atoms that weren't kicked, is charged only its rise's share. The binding comes from the slab and the fragment calculated apart, each neutral and as it stands. Kicks are tried until one that takes it off and one that doesn't lie within 6%. That assumes that a stronger kick never does less, which can fail where the atom runs into others or can take them with it. Where that seemed likely, a weaker kick was tried too.", "limits": "This is one site and one direction, and counts only the first flight. What leaves is taken to be neutral, and the electrons stay in their lowest state that was found. Their total spin is free to change, which a real flight may be too quick for, and would then cost more. There are no vibrations, which would spread the threshold, and no spin–orbit coupling, which would lower it for a heavy open-shell atom. It isn't the ion energy at which sputtering begins, since an ion passes on only part of its energy, and that has to be turned outwards.", "check_against_measurements": "Three thresholds in r²SCAN were checked against electron-beam damage. A threshold's largest part is the energy to free an atom, which was checked by 24 elements' cohesive energies, without zero-point or spin–orbit terms. In r²SCAN those are a mean of 0.36 eV (6%) off, and the differences between elements 0.51 eV (25%), of which 94% have the right sign. The three thresholds meet the marks that were set beforehand, and those differences miss theirs, of 20%. Neither check has a surface of this sort, so it's unchecked.", "slab": "H₁₂N₃₂O₂₄Si₃₆, over 132 Å². The slab was cut from the bulk crystal, with six planes of Si. Its lowest layers are held at the bulk's places, and their cut bonds are capped with H. Its top was annealed with the learned potential PET-MAD-S 1.6, and r²SCAN+rVV10 then chose among several forms. Of the surface before its modification: This is the cleaved face, on which half of the threefold Si atoms have sunk towards a fourth N. It has states in the gap. The modified layer is the lowest, in r²SCAN+rVV10 in our DFT code, of those that learned potentials proposed after 20,338 trial structures. A plasma leaves a layer that is less ordered, and often thicker. Its lattice is r²SCAN+rVV10's, from our DFT code. Its free atoms were relaxed in r²SCAN in VASP, to a largest force of 0.03 eV/Å.", "threshold_in_r²SCAN": {"eV": 28.3, "between_eV": [27.51, 29.02], "found": "as the middle of those two kicks, to within 2.7%", "the_Si_leaves_just_above_it_as": "SiO", "ratio_to_the_frozen_removal_energy": 1.64}, "the_kicked_atoms": {"about": "In r²SCAN, before the kick. Bonds are judged by distance, up to 1.25 times the covalent radii's sum, but none is counted between a compound's cations, and only one for an H on a non-metal. Bader's charges scatter by about 0.1 e between like atoms.", "kicked_mass_Da": 44.1, "depth_of_the_Si_under_the_highest_atom_Å": 2.42, "bonds_to_the_rest_Å": {"Si–O": [1.61, 1.63, 1.64], "O–Si": [1.62]}, "bonds_within_the_group_Å": {"Si–O": [1.61]}, "in_the_way": "Going straight, a kicked O would pass 1.45 Å from Si 51. They're 1.62 Å apart at rest, and their covalent radii sum to 1.77. So it probably has to squeeze past, and the threshold may not be a measure of its bonds alone.", "Bader_charges_e": {"the_kicked_Si": 3.24, "the_whole_group": 1.61, "mean_of_the_atoms_that_hold_it": {"O": -1.63, "Si": 3.19}}, "the_slab's_gap_on_these_k_points_eV": 4.75}, "frozen_removal_energy": {"about": "The energy to take the kicked atoms far away with every atom frozen, theirs and the slab's, as single points on the r²SCAN structure. The slab and the free atoms are each neutral, and each the lowest that a few starting spins led to. The other methods start from r²SCAN's electronic states, and only rVV10 has long-range dispersion. Nothing relaxes, so it's more than a desorption energy.", "eV": {"r²SCAN": 17.29, "r²SCAN+rVV10": 17.55, "PBEsol": 16.71, "RPBE": 14.81, "HSE06": 17.57}, "the_methods": "agree that it costs energy", "spread_eV": 2.76, "spread_%_of_r²SCAN's": 16.0, "moments_in_r²SCAN_μB": {"free SiO": 0, "the slab that is left": 3.1}, "note": "A level of the slab's is partly filled, by the smearing or at only some k-points, so its moment isn't an isolated vacancy's."}, "trials_in_r²SCAN": [{"kick_eV": 24.5, "outcome": "the Si turned back", "after_fs": 98, "steps_calculated": 76, "highest_rise_of_the_group's_centre_Å": 3.3, "gained_by_changes_of_spin_state_eV": 0.04, "drift_of_the_total_energy_%_of_the_kick": 0.5}, {"kick_eV": 27.51, "outcome": "the Si turned back", "after_fs": 118, "steps_calculated": 90, "highest_rise_of_the_group's_centre_Å": 3.93, "gained_by_changes_of_spin_state_eV": 0.02, "drift_of_the_total_energy_%_of_the_kick": 0.6}, {"kick_eV": 29.02, "outcome": "SiO leaves", "after_fs": 160, "steps_calculated": 115, "highest_rise_of_the_group's_centre_Å": 5.44, "kinetic_energy_along_the_normal_eV": 0.34, "binding_that_remains_eV": 0.07, "spare_eV": 0.22, "gained_by_changes_of_spin_state_eV": 0.03, "drift_of_the_total_energy_%_of_the_kick": 0.4}, {"kick_eV": 30.62, "outcome": "SiO leaves", "after_fs": 80, "steps_calculated": 76, "highest_rise_of_the_group's_centre_Å": 5.05, "kinetic_energy_along_the_normal_eV": 3.48, "binding_that_remains_eV": 0.19, "spare_eV": 3.21, "gained_by_changes_of_spin_state_eV": 0.02, "drift_of_the_total_energy_%_of_the_kick": 0.3}], "the_slowest_flight_that_left": {"about": "In r²SCAN, after the kick of 29.02 eV. The rise, the kinetic energy and the pull are along the normal, for the centre of mass of the kicked atoms with any ligands that hung on them, less any that have broken away. Their moment is that within the PAW spheres, which hold only part of it.", "columns": ["fs", "rise_Å", "kinetic_energy_eV", "the_cell's_potential_energy_eV", "pull_back_eV_per_Å", "moment_μB"], "rows": [[4.86, 0.53, 25.61, 3.2, 8.52, 0.0], [9.9, 1.05, 21.43, 6.4, 8.38, 0.0], [14.97, 1.51, 17.45, 9.26, 7.88, 0.08], [21.01, 2.01, 13.57, 11.31, 7.85, 0.15], [28.79, 2.56, 9.29, 14.46, 7.59, 0.27], [37.04, 3.03, 5.95, 16.6, 6.37, 0.38], [47.76, 3.51, 3.46, 17.9, 4.07, 0.4], [63.71, 4.03, 1.67, 21.67, 3.16, 0.46], [87.63, 4.5, 0.52, 23.08, 0.86, 0.15], [124.79, 5.0, 0.36, 22.12, 0.13, 0.0]], "hardest_pull_eV_per_Å": 8.84, "at_a_rise_of_Å": 1.28, "as_SiO_comes_clear": {"angle_from_the_normal_deg": 68, "kinetic_energy_of_its_sideways_motion_eV": 2.04, "kinetic_energy_of_its_rotation_and_vibration_eV": 0.45, "kinetic_energy_of_the_slab_eV": 5.75, "largest_move_of_an_atom_of_the_slab_Å": 0.84}}, "tests_of_the_method": {"The frozen removal energy in r²SCAN on a shifted 2×2 mesh": {"eV": 17.29, "difference_eV": 0.0, "difference_%": 0.0}}, "structure": {"about": "In Å, with atoms counted from 0.", "cell": [[11.558, 0.0, 0.0], [-1.572, 11.451, 0.0], [0.0, 0.0, 22.2]], "symbols": ["Si", "Si", "Si", "Si", "Si", "Si", "N", "N", "N", "N", "N", "N", "N", "N", "N", "N", "N", "N", "N", "N", "N", "N", "N", "N", "Si", "Si", "Si", "Si", "Si", "Si", "Si", "Si", "Si", "Si", "Si", "Si", "H", "H", "H", "H", "H", "H", "H", "H", "H", "H", "H", "H", "N", "Si", "Si", "Si", "N", "N", "Si", "Si", "Si", "N", "N", "Si", "Si", "Si", "N", "N", "Si", "Si", "Si", "N", "N", "O", "N", "Si", "Si", "Si", "N", "N", "Si", "Si", "Si", "N", "O", "O", "O", "O", "O", "O", "O", "O", "O", "N", "O", "O", "O", "O", "O", "O", "O", "O", "O", "O", "O", "O", "O", "O"], "positions": [[8.683, 2.225, 3.477], [10.872, 0.317, 3.477], [6.495, 4.134, 3.477], [-0.071, 9.859, 3.477], [2.118, 7.951, 3.477], [4.306, 6.042, 3.477], [5.232, 0.477, 3.956], [5.848, 10.02, 3.956], [3.044, 2.386, 3.956], [8.037, 8.111, 3.956], [10.225, 6.203, 3.956], [0.855, 4.294, 3.956], [7.058, 2.571, 3.975], [9.247, 0.663, 3.975], [4.87, 4.48, 3.975], [9.863, 10.205, 3.975], [0.493, 8.297, 3.975], [2.681, 6.388, 3.975], [3.159, 9.145, 4.179], [5.348, 7.237, 4.179], [0.971, 11.054, 4.179], [7.536, 5.328, 4.179], [9.725, 3.42, 4.179], [0.355, 1.511, 4.179], [2.614, 10.729, 4.629], [4.802, 8.82, 4.629], [1.998, 1.186, 4.629], [6.991, 6.912, 4.629], [9.18, 5.004, 4.629], [-0.19, 3.095, 4.629], [6.138, 1.516, 4.997], [6.754, 11.059, 4.997], [3.95, 3.425, 4.997], [8.943, 9.15, 4.997], [-0.427, 7.242, 4.997], [1.761, 5.333, 4.997], [4.838, 0.961, 3.159], [5.454, 10.504, 3.159], [2.649, 2.87, 3.159], [7.642, 8.595, 3.159], [9.831, 6.686, 3.159], [0.461, 4.778, 3.159], [8.768, 2.326, 2.0], [10.956, 0.417, 2.0], [6.58, 4.234, 2.0], [0.014, 9.96, 2.0], [2.203, 8.051, 2.0], [4.391, 6.142, 2.0], [7.227, 0.57, 5.953], [2.957, 10.967, 7.837], [7.934, 1.304, 7.31], [0.994, 8.871, 9.293], [6.838, 2.323, 8.154], [9.435, -1.298, 5.983], [5.044, 9.013, 7.825], [9.401, -1.301, 7.74], [3.131, 6.85, 9.25], [6.718, 8.848, 8.23], [5.077, 2.503, 5.956], [-0.07, 12.867, 7.602], [5.177, 2.459, 7.679], [-1.183, 10.754, 9.403], [4.439, 3.922, 8.277], [-1.497, 8.243, 5.959], [-5.894, 18.683, 7.842], [-1.516, 8.252, 7.703], [-7.788, 16.467, 9.284], [-2.111, 9.773, 8.302], [-4.225, 18.466, 8.208], [-6.038, 18.48, 6.24], [0.686, 6.316, 5.956], [-3.711, 16.856, 7.86], [0.639, 6.298, 7.683], [-5.526, 14.691, 9.404], [0.107, 7.873, 8.212], [2.854, 4.38, 5.964], [-2.512, 13.81, 7.214], [2.813, 4.236, 7.692], [-3.427, 12.67, 9.536], [2.171, 5.752, 8.302], [-1.701, 14.835, 6.249], [-4.612, 13.589, 10.258], [-4.535, 15.802, 8.758], [0.766, 12.683, 6.235], [4.199, 5.903, 10.075], [0.334, 14.368, 8.122], [2.064, 7.841, 10.029], [-2.126, 16.757, 8.209], [-6.828, 17.541, 8.522], [8.872, 0.247, 8.338], [-2.327, 11.652, 10.228], [-3.871, 16.575, 6.267], [4.085, 7.829, 8.375], [4.413, 1.096, 8.226], [-6.742, 15.515, 10.143], [1.885, 10.009, 8.562], [4.432, 10.441, 8.304], [4.95, 8.949, 6.224], [-4.025, 13.727, 6.691], [2.798, 10.81, 6.245], [-0.165, 9.682, 10.154], [-1.586, 12.501, 7.039], [-2.56, 13.894, 8.839], [-0.065, 11.821, 8.833]], "held_atoms": [0, 1, 2, 3, 4, 5, 6, 7, 8, 9, 10, 11, 12, 13, 14, 15, 16, 17, 18, 19, 20, 21, 22, 23, 24, 25, 26, 27, 28, 29, 30, 31, 32, 33, 34, 35, 36, 37, 38, 39, 40, 41, 42, 43, 44, 45, 46, 47], "kicked_atoms": [49, 95], "direction_of_the_kick": [0, 0, 1], "moves_of_over_0.2_Å_by_the_end_of_the_trial_at_29.02_eV": {"Si 49": [2.56, 2.09, 5.69], "Si 51": [-0.48, -0.55, 0.22], "Si 54": [-0.16, -0.21, -0.03], "Si 56": [-0.16, -0.12, -0.1], "N 57": [-0.14, -0.04, -0.17], "Si 59": [0.12, -0.17, 0.0], "Si 60": [0.05, 0.17, -0.11], "Si 65": [-0.15, -0.12, -0.08], "O 69": [0.07, -0.28, 0.04], "Si 72": [-0.08, -0.27, -0.09], "Si 73": [-0.12, 0.03, 0.18], "N 74": [-0.2, -0.29, -0.04], "N 79": [-0.15, -0.16, -0.03], "O 82": [0.0, 0.02, 0.28], "O 84": [-0.23, -0.03, 0.1], "O 85": [0.1, -0.17, 0.06], "O 87": [-0.1, -0.19, -0.07], "O 88": [-0.14, 0.2, 0.25], "O 91": [-0.17, -0.25, 0.03], "O 92": [-0.31, -0.23, -0.22], "O 93": [0.17, 0.53, 0.63], "O 94": [-0.1, 0.13, 0.19], "O 95": [4.77, 4.33, 5.0], "O 96": [0.15, -0.14, -0.23], "O 97": [0.0, -0.41, -0.08], "O 103": [0.08, -0.34, -0.14]}}, "run_times": ["r²SCAN relaxation in VASP (104 atoms): 189 s on 32 vCPUs (AMD EPYC).", "single point in VASP (r²SCAN), 6 runs (102 to 104 atoms): 77 to 1,044 s each on 32 vCPUs (AMD EPYC).", "single points of a free atom or molecule in VASP, in several spin states (r²SCAN), 3 runs (2 atoms): 35 to 63 s each on 16 vCPUs (AMD EPYC).", "a leg of a r²SCAN trajectory in VASP, 10 runs (104 atoms): 750 to 5,454 s each on 32 vCPUs (AMD EPYC, Intel Xeon).", "single points in VASP (r²SCAN, r²SCAN+rVV10, PBEsol, RPBE), 2 runs (102 to 104 atoms): 136 to 466 s each on 32 vCPUs (AMD EPYC, Intel Xeon).", "single points of a free atom or molecule in VASP, in several spin states (r²SCAN, r²SCAN+rVV10, PBEsol, RPBE) (2 atoms): 69 s on 16 vCPUs (AMD EPYC).", "r²SCAN single point in VASP, with Bader's charges by critic2 (104 atoms): 93 s on 32 vCPUs (AMD EPYC).", "single points in VASP (r²SCAN, HSE06), 2 runs (102 to 104 atoms): 398 to 805 s each on 32 vCPUs (AMD EPYC).", "single points of a free atom or molecule in VASP, in several spin states (r²SCAN, HSE06) (2 atoms): 54 s on 16 vCPUs (AMD EPYC)."]}